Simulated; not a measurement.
{"formula": "LuPS4", "space_group": "P2_1/c", "property": "surface energy and band edges", "of": {"face": "(1 1 0)", "termination": "S (out of LuS), with half a plane of S at 0.36 Å, 2 S (out of LuS2) at 0.73 Å, P at 1.43 Å, P at 1.64 Å, Lu (out of LuS2) at 1.85 Å, half a plane of S at 2.21 Å, Lu (out of LuS) at 2.54 Å and 2 S at 2.78 Å beneath it as cut"}, "method": {"name": "r²SCAN+rVV10 on a slab", "program": "dft"}, "notes": ["The cut isn't flat, but goes round some atoms.", "The cut breaks 5.1 Lu–S (2.77 to 2.85 Å) bonds per nm², for the two new faces together.", "The slab is bare and stoichiometric. A learned potential (PET-OMat) chose its cut and starting positions, from which r²SCAN+rVV10 relaxed it, with its middle held.", "The remaining notes are on the crystal's structure and ground state.", "The gap in r²SCAN+rVV10 is typically 20 to 30% too narrow, by our tests."], "caution": "Some of these results are doubtful; see the notes after them.", "structure": {"cell": {"a": 8.128, "b": 6.43, "c": 12.464, "beta": 122.48}, "sites": [["Lu", "4e", 0.0608, 0.1761, 0.1662], ["P", "4e", 0.2009, 0.2272, 0.4661], ["S", "4e", 0.0871, 0.7332, 0.5894], ["S", "4e", 0.2346, 0.5439, 0.8917], ["S", "4e", 0.2547, 0.0522, 0.8696], ["S", "4e", 0.3738, 0.2458, 0.6556]], "relaxed_in": "r²SCAN+rVV10", "starting_structure": "a measured one from the Crystallography Open Database", "slab": {"atoms": 120, "thickness_A": 23.5, "surface_cell": {"a": 10.36, "b": 12.46, "gamma": 114.9}}}, "values": {"surface_energy_J_per_m2": null, "ionisation_energy_eV": null, "electron_affinity_eV": null}, "ground_state": {"method": "r²SCAN+rVV10", "program": "dft", "energy_above_hull_meV_per_atom": 0, "magnetic_order": "none"}, "notes_on_the_results": {"notes": ["More than 3.5 Å below the face, neighbouring atoms move 0.5 Å against each other as the slab relaxes, so it may no longer be a piece of this crystal. So its figures are unreliable, and none is given as a value."], "on_the_method": {"known_error": "None applies, since it gives no value."}}, "run_times": {"this_property": ["The learned potential PET-OMat, first guess at the structure, which DFT may not use (24 atoms): 12 s on 4 vCPUs (AMD EPYC).", "The learned potential PET-OMat, screening and relaxations of candidate slabs, 4 runs: from 1.7 min (at most 128 atoms, 1 face) to 4.9 min (at most 128 atoms, 13 faces) on 16 vCPUs, summing to 12 min.", "r²SCAN+rVV10 relaxation in a fixed cell, 8 runs (cell with vacuum): from 35 s (48 atoms, 4 k-points, 5 steps) to 2.4 min (120 atoms, 4 k-points, 6 steps) on 16 vCPUs, summing to 10 min.", "r²SCAN+rVV10 single point, 10 runs (cell with vacuum): from 16 s (72 atoms, 6 k-points) to 88 s (120 atoms, 4 k-points) on 16 vCPUs, summing to 6.1 min.", "r²SCAN+rVV10 single point, 3 runs: from 15 s to 18 s (both of those: 24 atoms, 24 k-points) on 4 vCPUs (AMD EPYC), summing to 51 s.", "r²SCAN+rVV10 single point (24 atoms, 32 k-points): 11 s on 16 vCPUs (AMD EPYC).", "r²SCAN+rVV10 single point with band energies, 4 runs (cell with vacuum): from 47 s (72 atoms, 8 k-points, bands at 14 k-points) to 4.7 min (120 atoms, 4 k-points, bands at 14 k-points) on 16 vCPUs, summing to 11 min.", "r²SCAN+rVV10 single point with band energies, 2 runs (24 atoms, 18 k-points, bands at 1 k-point): 11 s each on 4 vCPUs (AMD EPYC).", "HSE06 single point with band energies (24 atoms, 18 k-points, bands at 1 k-point): 34 s on 16 vCPUs (AMD EPYC).", "HSE06 single point, 3 runs (cell with vacuum): from 55 s (48 atoms, 2 k-points) to 79 s (48 atoms, 4 k-points) on 16 vCPUs, summing to 3.4 min.", "Together these used 12 vCPU-hours.", "These runs were for 4 cuts of its faces together."]}}